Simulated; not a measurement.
{"formula": "Sc3VO", "space_group": "P4/mmm", "property": "optical response and colour of a metal", "method": {"name": "r²SCAN", "program": "dft", "known_error": "In our tests on 21 metals, its reflectance near 633 nm missed the measured one by 4 percentage points in the median, but by 19 to 28 in copper, TiN and AuAl₂, and in an earlier test by 38 in VN."}, "notes": ["The spectrum is that of independent particles, without local fields or spin–orbit coupling. The free electrons' damping isn't calculated, but taken as 0.1 eV. The transitions between bands are smeared by 0.1 eV, and their lifetimes, which would smooth peaks and dips, are left out.", "A reflectance is a flat surface's at normal incidence, and the colour is that of its mirror reflection in daylight. They and ε are means over polarisations. The film is free-standing and has that mean ε, and the sunlight is AM1.5G. The sphere is far smaller than the wavelength, and a value for a range is a mean over photon energy. The dip is the lowest clear local minimum from 390 to 750 nm, and its place is only rough.", "These are the figures of the magnetic order that is given, and can change much with that order. The plasma energy and colour can be far off if the moments are false.", "The lowest plasmon is taken as the first energy at which ε₁ rises through zero with an ε₂ under 2, or under 5 if that zero is sharp. The strongest peak of energy loss can lie far higher. Over 8 eV ε₁ often grazes zero, so the plasmon can be many eV wide, and another zero could have counted. Its energy hasn't been tested against measurement.", "The remaining notes are on the crystal's structure and ground state.", "r²SCAN can give a metal moments that are too large, or that the real one lacks, and can choose the wrong order."], "caution": "The crystal's structure or ground state is in some doubt; see the notes after the results.", "structure": {"cell": {"a": 4.579, "c": 4.189}, "sites": [["Sc", "1a", 0, 0, 0], ["Sc", "2e", 0, 0.5, 0.5], ["V", "1c", 0.5, 0.5, 0], ["O", "1b", 0, 0, 0.5]], "relaxed_in": "r²SCAN", "starting_structure": "a calculated one from the Alexandria database"}, "values": {"unscreened_plasma_energy_of_free_electrons_eV": 1.39, "least_unscreened_plasma_energy_over_polarisations_eV": 1.32, "polarisation_of_plasmon_and_onset": "none, as they are those of the mean ε", "lowest_plasmon_eV": 8.42, "interband_onset_eV": null, "reflectance_percent": {"450 nm": 45, "550 nm": 47, "633 nm": 47, "650 nm": 49}, "permittivity_at_633_nm": {"ε1": 3.4, "ε2": 15}, "dip_in_reflectance": {"wavelength_nm": 500, "reflectance_percent": 42}, "interband_ε2": {"0.5 eV": 33, "0.75 eV": 25, "1 eV": 19, "1.25 eV": 18, "1.5 eV": 17, "2 eV": 15, "3 eV": 12, "5 eV": 6.1}, "colour_CIELAB": {"L*": 74, "a*": 2, "b*": 2, "C*": 2}, "sunlight_absorbed_by_an_opaque_piece_percent": 53, "daylight_through_a_10_nm_film_percent": 31, "width_of_hyperbolic_range_eV": 0.0, "absorption_of_a_small_sphere_in_water_um2_per_um3": {"400 to 700 nm": 17, "700 to 1350 nm": 5.8}, "mean_interband_ε2_from_800_to_2500_nm": 21}, "ground_state": {"method": "r²SCAN", "program": "dft", "energy_above_hull_meV_per_atom": 66, "magnetic_order": "antiferromagnetic"}, "notes_on_the_results": {"notes": ["The free electrons' plasma energy is 1.39 eV (1.4 across c and 1.3 along c). The mean ε₁ first rises through zero at 0.32 eV, but with an ε₂ of 50 that is too damped to count as a plasmon. The lowest zero that is sharp, or has little loss, is the plasmon at 8.42 eV.", "The mean ε₂ of the transitions between bands is already over 1 at 0.3 eV, the lowest energy that is looked at, so no onset is given. A clear window, in which it stays under 1 just above the plasmon, is looked for only where the plasmon lies under 5 eV.", "At 633 nm, by axis, ε is −0.10 + 15i across c and 10 + 15i along c. Depending on the polarisation, it reflects 49% across c and 44% along c, a contrast of 5 points.", "The absorption of a small sphere of it in water has no strong, clear peak between 0.5 and 5 eV, but rises to 84 μm² per μm³ by 5 eV. The sphere's plasmon needs ε₁ near −3.5 and a small ε₂.", "From 4.12 eV to 4.54 eV, ε₁ is negative for one polarisation and positive for another, and that is the widest of several such stretches. But to count as hyperbolic it has to be larger in size than ε₂ in both, and no such range is 0.05 eV wide. Within that stretch it comes nearest at 4.40 eV, where ε is 0.49 + 6.7i across c and −2.5 + 8.8i along c.", "The remaining notes are on the crystal's structure and ground state.", "The crystal's relaxation began in space group Pm-3m with 5 atoms in the primitive cell, and didn't keep that symmetry.", "Against the structure on which the magnetic orders were first compared, the lowest one's relaxation strains the crystal by up to 5.3%."]}, "run_times": {"this_property": ["r²SCAN single point with independent-particle optics (10 atoms, 486 k-points, 92 empty bands, spin-polarised): 62 min on 4 vCPUs (AMD EPYC)."]}}